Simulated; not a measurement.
{"formula": "V6O11F", "space_group": "C2", "property": "magnetic moments under pressure", "method": {"name": "r²SCAN+U (U = 1 eV on V), from cells of slightly less and more volume with the shape and atoms relaxed, at 0 K", "program": "dft", "known_error": "In our tests of r²SCAN on three strongly magnetic metals, the net moment's fall with pressure was within 12% of the measured one in two of them, but three times too small in YFe₂, and in 29 crystals whose d ln m/d ln V was 1 or more, another meta-GGA found no magnetic order in half, and typically differed by a factor of two in the rest."}, "notes": ["The remaining notes are on the crystal's structure and ground state.", "r²SCAN+U can choose the wrong magnetic order, or give one to a crystal that really has none.", "A U can give moments to a compound with one d electron that really has none, as it does the metal SrVO₃, and VO₂, whose ions really pair."], "caution": "Some of these results are doubtful; see the notes after them.", "values": {"log_moment_slope_with_log_volume": 0.62, "hydrostatic_bulk_modulus_GPa": 232}, "structure": {"cell": {"a": 8.672, "b": 6.391, "c": 6.935, "beta": 110.56}, "sites": [["V", "2a", 0, 0, 0], ["V", "2b", 0, 0.0384, 0.5], ["V", "4c", 0.1674, 0.539, 0.6691], ["V", "4c", 0.1797, 0.5371, 0.1832], ["O", "2a", 0, 0.7299, 0], ["O", "4c", 0.0629, 0.5322, 0.3603], ["O", "4c", 0.0979, 0.0369, 0.2961], ["O", "4c", 0.1648, 0.8352, 0.6629], ["O", "4c", 0.1675, 0.2344, 0.6638], ["O", "4c", 0.2353, 0.0329, 0.0337], ["F", "2a", 0, 0.3293, 0]], "relaxed_in": "r²SCAN+U (U = 1 eV on V)", "starting_structure": "a calculated one from the Alexandria database"}, "ground_state": {"method": "r²SCAN+U", "program": "dft", "energy_above_hull_meV_per_atom": 6, "magnetic_order": "ferromagnetic"}, "notes_on_the_results": {"notes": ["With 2% less and more volume (steps of 0.02 in ln V), and the shape and atoms relaxed, in the same magnetic order, the pressure changes by +4.88 and −4.41 GPa, which is a bulk modulus of 232 GPa. Each 1% of volume changes a by 0.28%, b by 0.41% and c by 0.31%, and the angles too.", "The integral of the spin density's size, which is 0.49 μB per atom, changes by −1.22% when squeezed and by +1.27% when stretched, so d ln m/d ln V is 0.62. The net moment doesn't change.", "Its elastic constants give a hydrostatic bulk modulus of 220 GPa instead, so the modulus and any slopes are rough.", "The remaining notes are on the crystal's structure and ground state.", "The ground state's Fermi level lies about 0.3 eV above a gap of about 0.4 eV, with 1 electron between them for every 18 atoms.", "The crystal comes out as a metal with its U, which suits insulators: a U favours moments, and an order of charges or orbitals that would open a gap can be missed."]}, "run_times": {"this_property": ["r²SCAN+U relaxation in a fixed cell, 7 runs (18 atoms, 486 k-points, spin-polarised): from 1.9 min (4 steps) to 3.4 min (5 steps) on 16 vCPUs (AMD EPYC), summing to 19 min."]}}